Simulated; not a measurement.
{"formula": "Sr3Fe2O5", "space_group": "Cmmm", "property": "dielectric response", "method": {"name": "r²SCAN+U (U = 2.5 eV on Fe) finite displacements for the vibrations and the Born charges, by forces and Berry phases, and HSE06 perturbation theory for the electronic permittivity, at 0 K, in its magnetic order and averaged over that order's domains", "program": "dft", "known_error": "In our tests of this method on magnetic insulators in which HSE06 gave a value, most of them with a U, the electronic permittivity was typically 5% from the measured one (12 crystals, whose mean errors reached 10%), and the static one typically 7% (15, many measured at room temperature, whose mean errors reached 21%)."}, "notes": ["The indices and the reflectance, at normal incidence, hold well below the gap and above the vibrations, and the polarisability is by Clausius and Mossotti's relation. A single permittivity is a mean over directions, and the single index and the reflectance follow from the mean electronic permittivity. The principal indices are listed lowest first, and the birefringence is their spread.", "Tensors have x along a and y in the plane of a and b, and a Born tensor is that of the atom at its site's listed position, with a row for each direction of the field. An element's sites are numbered in the structure's order.", "The listed frequencies are harmonic, at Γ and transverse, with each degenerate set given once, and a negative one is imaginary. Stability away from Γ wasn't calculated.", "The remaining notes are on the crystal's structure and ground state.", "A real form can lie above another if it is made at high pressure or temperature. DFT can also misrank two forms, as r²SCAN puts rutile above anatase, and hcp Co above bcc.", "In our tests on oxides, the gap in r²SCAN with a U missed measured ones by 0.5 eV on average, and was about as often too wide as too narrow.", "r²SCAN+U can choose the wrong magnetic order, or give one to a crystal that really has none."], "caution": "Some of these results are doubtful; see the notes after them.", "structure": {"cell": {"a": 4.047, "b": 20.872, "c": 3.361}, "sites": [["Sr", "2a", 0, 0, 0], ["Sr", "4i", 0, 0.1878, 0], ["Fe", "4j", 0, 0.4035, 0.5], ["O", "2c", 0.5, 0, 0.5], ["O", "4j", 0, 0.0958, 0.5], ["O", "4j", 0, 0.3083, 0.5]], "relaxed_in": "r²SCAN+U (U = 2.5 eV on Fe)", "starting_structure": "a calculated one from the Materials Project"}, "values": {"static_permittivity": null, "electronic_permittivity": 4.53, "ionic_permittivity": null, "refractive_index": 2.13, "principal_refractive_indices": [2.026, 2.063, 2.289], "birefringence": 0.263, "reflectance_below_the_gap": 0.13, "electronic_polarisability_Å3_per_formula_unit": 18.3, "static_permittivity_tensor": null, "electronic_permittivity_tensor": [[4.25, 0, 0], [0, 4.1, 0], [0, 0, 5.24]], "born_charges_e": [{"site": "Sr1", "mean": 2.47, "tensor": [[2.35, 0, 0], [0, 2.18, 0], [0, 0, 2.89]]}, {"site": "Sr2", "mean": 2.58, "tensor": [[2.44, 0, 0], [0, 2.47, 0], [0, 0, 2.82]]}, {"site": "Fe", "mean": 2.02, "tensor": [[2.91, 0, 0], [0, 2.72, 0], [0, 0, 0.42]]}, {"site": "O1", "mean": -2.25, "tensor": [[-2.15, 0, 0], [0, -2.93, 0], [0, 0, -1.67]]}, {"site": "O2", "mean": -2.3, "tensor": [[-3.16, 0, 0], [0, -2.03, 0], [0, 0, -1.73]]}, {"site": "O3", "mean": -2.4, "tensor": [[-2.29, 0, 0], [0, -2.79, 0], [0, 0, -2.11]]}], "infrared_active_frequencies_cm-1": [93, 116, 132, 164, 167, 174, 183, 185, 272, 284, 324, 343, 446, 496, 563], "permittivity_that_each_adds": null, "other_optical_frequencies_cm-1": [-60, 118, 125, 134, 161, 187, 239, 274, 309, 438, 485, 528], "highest_polar_longitudinal_frequency_cm-1": 613}, "ground_state": {"method": "r²SCAN+U", "program": "dft", "energy_above_hull_meV_per_atom": 88, "magnetic_order": "antiferromagnetic"}, "notes_on_the_results": {"notes": ["Perturbation theory here doesn't take r²SCAN with spin, so the electronic permittivity is HSE06's, on the same structure. The field's k-mesh was a little too coarse. So HSE06's response is corrected by half of the change that PBEsol+U shows from that mesh to a converged one, since HSE06's electronic permittivity changed by about that share in our tests. Uncorrected, the mean electronic permittivity is 4.47.", "The static permittivity is too unsure to count as a result. A vibration at Γ is imaginary, at 60i cm⁻¹, so in r²SCAN+U the crystal would distort, unless zero-point motion or heat holds it. The ions' response holds only at a minimum. Moving the atoms along the vibration at 60i cm⁻¹ would lower the space group to C2/m. As calculated, the static permittivity would be 15.8 along a, 14.3 along b and 19.9 along c, with a mean of 16.7.", "The lowest optical vibration's kinetic energy is 61% Sr, 28% O and 11% Fe, and the highest one's 95% O.", "By site, the lowest vibration's kinetic energy is 61% Sr2, 28% O3 and 11% Fe.", "Where the gap without exact exchange is narrow or closed, as it is here, HSE06's electronic permittivity can be far off.", "The structure's symmetry forbids piezoelectricity.", "For comparison, the crystal was relaxed again and calculated wholly in PBEsol, with a U of 3.5 eV on Fe. Its volume there is 2.0% smaller. Its gap on the k-mesh is then 0.96 eV. That gives a mean electronic permittivity of 5.34 and no firm static one, with the lowest vibration at 61i cm⁻¹. That relaxation, and any run in PBEsol with phonons or Berry phases, count in this record's times, but not in its values.", "The remaining notes are on the crystal's structure and ground state.", "Another structure of this formula, one from the Materials Project in space group Immm, lies 73 meV per atom below the crystal.", "The lowest calculated mixture of competing phases rests on the fitted energy of Fe, with which that metal's compounds are usually off by 0.1 eV for each of its atoms, and seldom by over 0.3. Alloys and other metal-rich compounds of Fe are left out in r²SCAN+U, and one of them might lower the mixture."]}, "run_times": {"this_property": ["r²SCAN+U finite-difference Γ-point phonons with their ground state (20 atoms, 50 k-points, spin-polarised): 18 min on 16 vCPUs (AMD EPYC).", "r²SCAN+U single point with Berry-phase polarisation, 21 runs (20 atoms, 108 k-points, spin-polarised): 76 s to 3.6 min each on 16 vCPUs (AMD EPYC), summing to 53 min.", "HSE06 single point (20 atoms, 16 k-points, spin-polarised): 2.0 min on 16 vCPUs (AMD EPYC).", "HSE06 DFPT permittivity and Born charges with their ground state (20 atoms, 16 k-points, spin-polarised): 22 min on 32 vCPUs (AMD EPYC).", "PBEsol+U single point, 6 runs (20 atoms, spin-polarised): from 9 s (24 k-points, light settings) to 17 s (36 k-points) on 4 vCPUs (AMD EPYC), summing to 75 s.", "PBEsol+U single point, 2 runs (20 atoms, 147 k-points, spin-polarised): 12 to 13 s each on 16 vCPUs (AMD EPYC).", "PBEsol+U search for the lowest filling of the orbitals, 3 runs (20 atoms, 9 k-points, spin-polarised, light settings): 4 to 6 s each on 4 vCPUs (AMD EPYC), summing to 15 s.", "PBEsol+U single point with band energies, 5 runs (20 atoms, 147 k-points, spin-polarised): from 12 s (bands at 10 k-points) to 32 s (bands at 132 k-points) on 16 vCPUs (AMD EPYC), summing to 1.7 min.", "PBEsol+U DFPT permittivity and Born charges with their ground state (20 atoms, 16 k-points, spin-polarised): 88 s on 16 vCPUs (AMD EPYC).", "PBEsol+U DFPT permittivity and Born charges with their ground state (20 atoms, 96 k-points, 384-point k-mesh for the field's response in a reduced basis, spin-polarised): 8.8 min on 32 vCPUs (AMD EPYC).", "PBEsol+U relaxation (20 atoms, 36 k-points, spin-polarised, 6 steps): 12 s on 16 vCPUs (AMD EPYC).", "PBEsol+U DFPT Γ-point phonons, permittivity and Born charges with their ground state (20 atoms, 96 k-points, further k-points of its own for the field's response, spin-polarised): 3.0 min on 16 vCPUs (AMD EPYC).", "Together these used 38 vCPU-hours."]}}